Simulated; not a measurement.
{"formula": "SbI3", "space_group": "R-3", "property": "the band gap in LAK, TASK, mTASK or HLE17, semilocal stand-ins for a hybrid", "method": {"name": "a meta-GGA made for gaps, starting from the crystal as relaxed in r²SCAN+rVV10", "program": "VASP 6.6.1", "settings": {"functional": "LAK"}, "run_in": "LAK", "in_general": "Each meta-GGA is self-consistent on the ground state's structure and magnetic order, without spin–orbit coupling. In our tests against measured gaps, mean errors for s–p semiconductors and wide-gap insulators were: TASK +0.1 and −0.5 eV, mTASK +0.4 and +0.5, LAK −0.2 and −2.4, HLE17 −0.3 and −1.7, and r²SCAN −0.6 and −2.5. All were low for oxides with empty d shells, and TASK averaged −0.7 in oxides and fluorides. VASP gives the levels, and our own scripts find the band edges. Any check in GPAW calls Libxc through a wrapper of our own for LAK and HLE17, and makes some of its PAW files afresh."}, "values": {"band_gap_in_LAK_in_eV": 2.27, "excess_of_the_least_direct_gap_over_the_band_gap_in_LAK_in_eV": 0.05}, "structure": {"cell": {"a": 7.423, "c": 20.701}, "sites": [["Sb", "6c", 0, 0, 0.1683], ["I", "18f", 0.0057, 0.3366, 0.919]], "relaxed_in": "r²SCAN+rVV10", "starting_structure": "a measured one from the Crystallography Open Database"}, "notes_on_the_results": {"notes": ["Band gap in LAK, by VASP, on the structure that r²SCAN+rVV10 gave: 2.27 eV, indirect, from the zone-boundary point k = (0, 0, 1.5) to a point near k = (0.16, 0.15, 0.24). The least direct gap is 2.33 eV, at a point near k = (0, 0, 1.25). Here k is in the reciprocal axes of the conventional cell.", "Band gap in r²SCAN+rVV10 itself, by our DFT code in the ground state: 2.25 eV, indirect, from a point near k = (0, 0.05, 1.12) to a point near k = (0.16, 0.15, 0.24)."]}, "run_times": {"this_calculation": ["VASP, LAK ground state and band-edge search (8 atoms, 3×3×3 k-mesh): 2.7 min on 16 vCPUs (Intel Xeon)."]}}